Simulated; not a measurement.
{"formula": "Na2LiIrCl6", "space_group": "R3", "property": "refractive index and optical absorption", "method": {"name": "r²SCAN by independent particles, moved to HSE06's gap, without excitons, local fields, phonons or spin–orbit coupling", "program": "dft", "known_error": "In our tests on 54 crystals with direct gaps over 1.2 eV, it missed the refractive index measured below the gap by 3% on average, while Abbe numbers were about a quarter too high, and absorption near the edge was often only half the measured."}, "notes": ["If p, d or f levels of Ir form a band edge, spin–orbit coupling mixes them, which can brighten a weak or forbidden transition, though not one that parity forbids.", "If this gap lies between the filled and the empty d levels of Ir, excitations within that shell can absorb light far below it.", "The onsets share the error of HSE06's gap. We have no test on such crystals, and in our tests on nine compounds of Pd, Pt or Ir without moments, none an oxide, fluoride or chloride, HSE06 missed the measured gap by 0.3 eV on average, either way.", "Coordinates of k are in the reciprocal axes of the conventional cell.", "The remaining notes are on the crystal's structure and ground state.", "In our tests on compounds of Rh, Ir, Pd, Pt or Au with oxygen or a halogen, the gap in r²SCAN was typically 30 to 50% narrower than HSE06's, which may itself be too wide.", "With spin–orbit coupling a gap in r²SCAN is usually too narrow, so it needn't be nearer the real one than the gap without."], "caution": "Some of these results are doubtful; see the notes after them.", "structure": {"cell": {"a": 6.448, "c": 19.741}, "sites": [["Na", "3a", 0, 0, 0], ["Na", "3a", 0, 0, 0.4931], ["Li", "3a", 0, 0, 0.1703], ["Ir", "3a", 0, 0, 0.826], ["Cl", "9b", 0.0109, 0.7088, 0.897], ["Cl", "9b", 0.0157, 0.3095, 0.7576]], "relaxed_in": "r²SCAN", "starting_structure": "a calculated one from the Alexandria database"}, "values": {"refractive_index_at_long_wavelengths": 1.75, "electronic_permittivity": 3.08, "refractive_index_at_589_nm": 1.79, "refractive_index_at_589_nm_by_polarisation": {"across c": 1.79, "along c": 1.78}, "birefringence_at_long_wavelengths": 0.016, "birefringence_at_589_nm": 0.019, "abbe_number": 30, "onset_of_direct_absorption_at_1_per_μm_eV": 3.91, "onset_above_band_gap_eV": 0.04, "onset_of_direct_absorption_at_10_per_μm_eV": 4.03, "direct_absorption_at_589_nm_per_μm": 0, "efficiency_of_an_ideal_solar_cell_0.5_μm_thick_by_direct_absorption_percent": 0.1}, "ground_state": {"method": "r²SCAN", "program": "dft", "energy_above_hull_meV_per_atom": 20, "magnetic_order": "none"}, "notes_on_the_results": {"notes": ["Every transition is moved up by 1.23 eV, which makes the least direct gap 3.88 eV, as in HSE06. That is also its band gap, to within 0.02 eV.", "The transition across r²SCAN's least direct gap, at a point near k = (0.15, 0.3, 1.01), is forbidden or nearly so: its Kane energy 2|p|²/m is under 0.01 eV. No transition at that point up to 3.0 eV higher has a mean Kane energy of 1 eV.", "The polarisations' onsets lie close together: their spread, from where one reaches 1 per μm to where all do, is 0.04 eV.", "Up to 11 eV, the mean ε₂, smoothed by 0.1 eV, has peaks of 0.77 at 4.1 eV, 4.7 at 6.2 eV, 6.0 at 7.6 eV and 1.1 at 8.7 eV.", "Spin–orbit coupling, which is left out, narrows the least direct gap by 0.18 eV, and may move the onsets by as much."]}, "run_times": {"this_property": ["HSE06 single point with band energies (10 atoms, 50 k-points, bands at 5 k-points): 30 s on 16 vCPUs (Intel Xeon).", "r²SCAN single point with independent-particle optics (10 atoms, 81 k-points, 90 bands, k·p interpolation between the k-points): 36 s on 4 vCPUs (Intel Xeon).", "r²SCAN single point with independent-particle optics (10 atoms, 81 k-points, 1 k-point for the optics, 26 empty bands): 17 s on 4 vCPUs (Intel Xeon).", "Together these used 12 vCPU-minutes."]}}